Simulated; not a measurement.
{"formula": "Y3Pt2Ga4", "space_group": "C2/m", "property": "plasma frequency and Fermi velocity", "method": {"name": "r²SCAN", "program": "The DFT code and BoltzTraP2 26.3.1", "known_error": "In our tests on 28 metals, its plasma frequencies missed the measured ones by 13% in the median and were mostly too high, most of all in the magnets Fe and FeSn, at 1.7 and 2.6 times the measured."}, "notes": ["BoltzTraP2 interpolated the bands from 2573 irreducible k-points. The sums over the Fermi surface are at 300 K, without spin–orbit coupling. The plasma frequency is Drude's, unscreened. All electrons are taken to have one mean free path λ, which isn't calculated. Correlations that make electrons heavier are left out."], "values": {"plasma_frequency_eV": 2.98, "rms_fermi_velocity_1e5_m_per_s": 4.96, "resistivity_times_mean_free_path_1e-16_ohm_m2": 30.4, "lowest_plasma_frequency_eV": 2.15, "highest_plasma_frequency_eV": 3.81, "resistivity_times_mean_free_path_along_best_axis_1e-16_ohm_m2": 20.5, "resistivity_times_mean_free_path_along_worst_axis_1e-16_ohm_m2": 49.3}, "structure": {"cell": {"a": 10.618, "b": 4.355, "c": 8.442, "beta": 112.46}, "sites": [["Y", "2a", 0, 0, 0], ["Y", "4i", 0.32, 0, 0.3574], ["Pt", "4i", 0.3995, 0, 0.7307], ["Ga", "4i", 0.019, 0, 0.3574], ["Ga", "4i", 0.2562, 0, 0.9159]], "relaxed_in": "r²SCAN", "starting_structure": "a calculated one from the Alexandria database"}, "ground_state": {"method": "r²SCAN", "program": "dft", "energy_above_hull_meV_per_atom": 20, "magnetic_order": "none"}, "notes_on_the_results": {"notes": ["The plasma frequency is 3.81 eV along b, 2.73 at 17° from a and 2.15 at 17° from the normal to the ab plane, with a root mean square of 2.98. On their own k-mesh, these sums have 0.28 states per eV and atom at the Fermi level.", "The resistivity times λ is 20.5 × 10⁻¹⁶ Ω m² along b, 33.9 at 9° from a and 49.3 at 9° from the normal to the ab plane, with a harmonic mean of 30.4."]}, "run_times": {"this_property": ["r²SCAN single point with band energies, 8 runs (9 atoms, 240 k-points): from 10 s (bands at 134 k-points) to 29 s (bands at 1,287 k-points) on 16 vCPUs (AMD EPYC), summing to 2.4 min.", "BoltzTraP2, band interpolation and Boltzmann transport, 4 runs (9 atoms, 5 bands): from 3 s (134 irreducible k-points) to 33 s (2,573 irreducible k-points) on 4 vCPUs (AMD EPYC), summing to 46 s.", "Together these used 41 vCPU-minutes."]}}